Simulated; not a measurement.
{"material": "amorphous Mg₀.₆Y₀.₄O₁.₀₃N₀.₁₁ on GaN", "family": "amorphous insulators on GaN and silicon carbide", "design": {"channel": "GaN", "host": "Mg", "guest": "Y", "share": 0.4, "nitrogen": 0.1}, "what": "one cell of amorphous Mg₀.₆Y₀.₄O₁.₀₃N₀.₁₁", "formula": "Mg33Y22N6O57", "method": "Quenched from the melt with the learned potential PET-MAD, which also gave the vibrations, and relaxed with its cell in r²SCAN (our DFT code). The gap with vibrations is from one snapshot, so its difference from the gap at rest is noisy. A gap is at Γ. It passes over one filled level for every 20 anions, and up to as many empty ones that are spread over fewer than ten atoms. The optical permittivity is from r²SCAN in VASP.", "check_against_measurements": {"summary": "Barriers for holes were compared with 18 photoemission values from three groups, mostly of simple oxides on GaN. A change of insulator within one group's values was 0.63 eV off, against 1.03 eV for predicting no change, but among the metal oxides alone it was hardly better than predicting no change. Barriers for electrons failed the same check (1.6 eV off, no better than no change), and oxynitrides, the interface's own dipole and the other properties are unchecked.", "properties": {"barrier for holes": {"bar": "missed, with an error in a change of 0.63 eV, where 0.5 was allowed and predicting no change gives 1.03", "least_change_taken_as_resolved": "0.65 eV"}}, "failed": {"barrier for electrons": "an error in a change of 1.63 eV, against a bar of 0.50 and 1.60 for predicting no change"}}, "known_limit": "Against 12 measured cases on GaN and SiC, ten of this method's conduction edges were within about 0.8 eV, as often high as low. MgO's was about 3 eV too low, and that of an oxide of Al and Ti 1.5 eV too high. So a change in the barrier for electrons between insulators was no better than predicting none.", "caveats": ["By our own rule, a cell is partly crystallised if its cations' strongest Bragg peak is over half a perfect crystal's. Glassy ones have 0.15 to 0.4 of it, and some lie between.", "The hybrid's gaps of these glasses can miss those of real films by about 2 eV either way. Silica's is 9.9 eV against a measured 8.9 (Afanas'ev and Stesmans, 2000), and MgO's barriers on GaN are 2.3 eV for holes and 0.1 for electrons, against a measured 1.2 and 2.8 (Supardan and colleagues, 2019)."], "quench_ps": 14.1, "partly_crystallised": false, "density_g_cm3": 3.997, "optical_permittivity_zz": 3.617, "gap_ev": {"r2scan": 2.619, "hse06": 3.385, "dielectric_dependent_pbe0": 4.309, "dielectric_dependent_pbe0_with_vibrations": 4.035}, "cations": {"Mg": {"anions_around": 4.636, "median_bond_angstrom": 2.057}, "Y": {"anions_around": 6.091, "median_bond_angstrom": 2.293}}, "largest_force_left_ev_angstrom": 0.036, "structure_from_learned_potential": {"lattice_angstrom": [[11.6, 0.0, 0.0], [0.0, 11.6, 0.0], [0.0, 0.0, 11.6]], "sites_fractional": [["O", 0.2429, 0.2979, 0.8916], ["Y", 0.6064, 0.9951, 0.4587], ["O", 0.4406, 0.6954, 0.1154], ["O", 0.3668, 0.79, 0.6281], ["O", 0.5039, 0.53, 0.8714], ["N", 0.8977, 0.5439, 0.2927], ["Mg", 0.2809, 0.7843, 0.1388], ["Mg", 0.6091, 0.7083, 0.13], ["Y", 0.2265, 0.1197, 0.8104], ["O", 0.4525, 0.6321, 0.4036], ["O", 0.8554, 0.7223, 0.6019], ["Mg", 0.3797, 0.6235, 0.9681], ["Mg", 0.4718, 0.8667, 0.0008], ["O", 0.4406, 0.4414, 0.6524], ["Mg", 0.9405, 0.0169, 0.8487], ["Mg", 0.8448, 0.6537, 0.1602], ["Mg", 0.601, 0.7343, 0.3909], ["Mg", 0.3593, 0.4144, 0.8416], ["Mg", 0.7264, 0.4852, 0.3024], ["O", 0.7116, 0.7057, 0.2563], ["O", 0.9016, 0.353, 0.0422], ["O", 0.9203, 0.8219, 0.183], ["Mg", 0.0879, 0.619, 0.3465], ["O", 0.7271, 0.411, 0.6201], ["Mg", 0.7495, 0.5883, 0.6057], ["O", 0.5521, 0.4331, 0.2582], ["Y", 0.5278, 0.4749, 0.4759], ["Mg", 0.5174, 0.1483, 0.86], ["Mg", 0.1327, 0.5507, 0.9851], ["O", 0.6572, 0.2589, 0.0699], ["O", 0.5945, 0.9535, 0.6488], ["O", 0.72, 0.4182, 0.8814], ["Y", 0.3234, 0.7714, 0.4437], ["O", 0.0138, 0.262, 0.4353], ["Mg", 0.7665, 0.8809, 0.246], ["Mg", 0.2205, 0.4774, 0.4861], ["O", 0.6273, 0.8781, 0.1072], ["O", 0.7579, 0.1101, 0.5231], ["O", 0.3759, 0.4709, 0.0654], ["Y", 0.3501, 0.2576, 0.5844], ["Y", 0.4301, 0.6343, 0.7134], ["Mg", 0.1766, 0.0587, 0.4838], ["N", 0.7347, 0.8605, 0.4229], ["O", 0.1356, 0.3928, 0.105], ["O", 0.7007, 0.5831, 0.0554], ["N", 0.0796, 0.1018, 0.9417], ["O", 0.5319, 0.2782, 0.4987], ["O", 0.4288, 0.7617, 0.8662], ["Y", 0.9647, 0.0164, 0.0925], ["Mg", 0.29, 0.3273, 0.0538], ["Y", 0.1638, 0.2884, 0.298], ["O", 0.976, 0.4715, 0.5918], ["O", 0.2553, 0.931, 0.8329], ["O", 0.2882, 0.176, 0.4149], ["O", 0.6864, 0.581, 0.4474], ["Y", 0.264, 0.0428, 0.2227], ["N", 0.8482, 0.9451, 0.7193], ["Y", 0.0556, 0.2969, 0.9439], ["Y", 0.5701, 0.4194, 0.0383], ["Mg", 0.8712, 0.4319, 0.7277], ["Y", 0.4542, 0.2553, 0.3158], ["O", 0.7718, 0.3227, 0.3559], ["Y", 0.3756, 0.5518, 0.2439], ["O", 0.8394, 0.5854, 0.8001], ["Y", 0.9176, 0.7677, 0.7994], ["Mg", 0.0368, 0.7619, 0.0622], ["O", 0.2053, 0.7076, 0.0014], ["O", 0.186, 0.6359, 0.5049], ["O", 0.4021, 0.1313, 0.7272], ["O", 0.4858, 0.8649, 0.3707], ["O", 0.1434, 0.9049, 0.1375], ["O", 0.6634, 0.1919, 0.7826], ["O", 0.0417, 0.4701, 0.8641], ["Y", 0.7182, 0.188, 0.2283], ["O", 0.9306, 0.2741, 0.7795], ["Mg", 0.9426, 0.4222, 0.4161], ["Mg", 0.1341, 0.5241, 0.7325], ["Mg", 0.6956, 0.9402, 0.9569], ["Mg", 0.7113, 0.2715, 0.5062], ["N", 0.9937, 0.8709, 0.9394], ["O", 0.5343, 0.9888, 0.9027], ["Mg", 0.8273, 0.6889, 0.3962], ["Y", 0.5954, 0.367, 0.7507], ["O", 0.6153, 0.6636, 0.6822], ["Mg", 0.0256, 0.6637, 0.574], ["O", 0.9945, 0.7467, 0.4226], ["Mg", 0.9821, 0.4556, 0.1627], ["O", 0.1121, 0.4543, 0.3554], ["O", 0.1745, 0.1424, 0.6318], ["O", 0.3482, 0.412, 0.392], ["Mg", 0.6941, 0.8247, 0.6958], ["Y", 0.7815, 0.2422, 0.9297], ["O", 0.2314, 0.9322, 0.3803], ["Mg", 0.726, 0.0685, 0.6867], ["O", 0.0827, 0.1154, 0.2428], ["N", 0.5628, 0.1018, 0.2912], ["Y", 0.4329, 0.9256, 0.7452], ["O", 0.2292, 0.6892, 0.2702], ["O", 0.2756, 0.5671, 0.8256], ["Y", 0.0443, 0.2817, 0.6191], ["O", 0.8179, 0.0604, 0.9764], ["Mg", 0.8821, 0.5024, 0.9481], ["Y", 0.67, 0.6245, 0.8695], ["Y", 0.8795, 0.9093, 0.5363], ["O", 0.3759, 0.9303, 0.1251], ["Mg", 0.2158, 0.7528, 0.8254], ["O", 0.8464, 0.0508, 0.2446], ["Mg", 0.1516, 0.9374, 0.9636], ["Mg", 0.9461, 0.1275, 0.3628], ["O", 0.0849, 0.6938, 0.7306], ["O", 0.7211, 0.7996, 0.8668], ["O", 0.2042, 0.3846, 0.6288], ["Y", 0.0579, 0.8806, 0.3154], ["O", 0.4812, 0.3065, 0.9013], ["O", 0.9769, 0.6001, 0.0574], ["O", 0.3151, 0.2266, 0.1837], ["O", 0.0175, 0.0055, 0.4525], ["Mg", 0.516, 0.9473, 0.2217]]}, "structure_after_r2scan": {"lattice_angstrom": [[11.582, -0.284, -0.228], [-0.284, 11.613, -0.132], [-0.228, -0.132, 11.607]], "sites_fractional": [["O", 0.2399, 0.2992, 0.8849], ["Y", 0.6125, 0.9978, 0.4634], ["O", 0.4364, 0.6956, 0.12], ["O", 0.3687, 0.7868, 0.6265], ["O", 0.5057, 0.536, 0.8732], ["N", 0.8935, 0.5449, 0.2951], ["Mg", 0.2815, 0.7822, 0.1389], ["Mg", 0.6054, 0.7114, 0.1326], ["Y", 0.2255, 0.1184, 0.809], ["O", 0.4497, 0.6322, 0.4015], ["O", 0.8688, 0.7119, 0.5938], ["Mg", 0.3802, 0.6226, 0.9681], ["Mg", 0.4668, 0.8735, 0.9998], ["O", 0.4404, 0.4417, 0.6538], ["Mg", 0.9374, 0.0152, 0.8522], ["Mg", 0.8409, 0.6515, 0.1645], ["Mg", 0.6032, 0.7351, 0.3929], ["Mg", 0.3618, 0.4158, 0.8432], ["Mg", 0.7208, 0.4844, 0.3084], ["O", 0.7103, 0.7074, 0.2612], ["O", 0.9077, 0.3516, 0.0426], ["O", 0.9185, 0.8226, 0.1822], ["Mg", 0.0837, 0.6174, 0.3449], ["O", 0.7311, 0.4151, 0.6272], ["Mg", 0.7498, 0.5896, 0.6134], ["O", 0.5467, 0.434, 0.2642], ["Y", 0.5214, 0.4817, 0.478], ["Mg", 0.5178, 0.1503, 0.8577], ["Mg", 0.1281, 0.5487, 0.9869], ["O", 0.656, 0.2605, 0.0763], ["O", 0.5924, 0.9589, 0.6506], ["O", 0.7195, 0.4199, 0.8933], ["Y", 0.326, 0.7701, 0.4407], ["O", 0.0146, 0.2602, 0.427], ["Mg", 0.769, 0.8804, 0.2499], ["Mg", 0.21, 0.4725, 0.4799], ["O", 0.6259, 0.8807, 0.1098], ["O", 0.754, 0.1261, 0.5291], ["O", 0.3816, 0.4689, 0.0596], ["Y", 0.3467, 0.2606, 0.5855], ["Y", 0.4286, 0.6343, 0.7147], ["Mg", 0.1814, 0.0571, 0.4829], ["N", 0.738, 0.8661, 0.4281], ["O", 0.1418, 0.4008, 0.0973], ["O", 0.6953, 0.5905, 0.0585], ["N", 0.0839, 0.1018, 0.9432], ["O", 0.5279, 0.2878, 0.5013], ["O", 0.4199, 0.7639, 0.8664], ["Y", 0.9658, 0.0134, 0.0927], ["Mg", 0.2872, 0.3268, 0.0509], ["Y", 0.168, 0.2859, 0.2945], ["O", 0.9863, 0.4661, 0.5908], ["O", 0.2563, 0.932, 0.8367], ["O", 0.2882, 0.1753, 0.4124], ["O", 0.6849, 0.5816, 0.4515], ["Y", 0.2695, 0.0421, 0.2254], ["N", 0.8481, 0.9443, 0.7145], ["Y", 0.0534, 0.2942, 0.9366], ["Y", 0.5718, 0.4214, 0.038], ["Mg", 0.8852, 0.4344, 0.7268], ["Y", 0.4559, 0.2578, 0.3176], ["O", 0.7686, 0.3278, 0.3614], ["Y", 0.3687, 0.5492, 0.2398], ["O", 0.8381, 0.5869, 0.7993], ["Y", 0.9235, 0.7656, 0.7927], ["Mg", 0.0353, 0.7614, 0.0616], ["O", 0.2047, 0.705, 0.9991], ["O", 0.1854, 0.6307, 0.4999], ["O", 0.3989, 0.1285, 0.7245], ["O", 0.4887, 0.8614, 0.3699], ["O", 0.1461, 0.9003, 0.1378], ["O", 0.663, 0.1948, 0.7833], ["O", 0.0339, 0.4703, 0.8583], ["Y", 0.7158, 0.1861, 0.2337], ["O", 0.9298, 0.2687, 0.7733], ["Mg", 0.9365, 0.4145, 0.4087], ["Mg", 0.1323, 0.5199, 0.7291], ["Mg", 0.693, 0.942, 0.9613], ["Mg", 0.7064, 0.2812, 0.5098], ["N", 0.989, 0.8696, 0.9412], ["O", 0.5352, 0.9931, 0.9045], ["Mg", 0.8298, 0.683, 0.4021], ["Y", 0.5985, 0.3677, 0.7506], ["O", 0.6153, 0.665, 0.6822], ["Mg", 0.0331, 0.6594, 0.5715], ["O", 0.0011, 0.7473, 0.4227], ["Mg", 0.9896, 0.4581, 0.1691], ["O", 0.1021, 0.4507, 0.3359], ["O", 0.1723, 0.1424, 0.6296], ["O", 0.3355, 0.4094, 0.3856], ["Mg", 0.6895, 0.835, 0.7017], ["Y", 0.7763, 0.2424, 0.9388], ["O", 0.2384, 0.9322, 0.3835], ["Mg", 0.7346, 0.0765, 0.6876], ["O", 0.0856, 0.1064, 0.2427], ["N", 0.5581, 0.1035, 0.2965], ["Y", 0.4304, 0.929, 0.7435], ["O", 0.2262, 0.6878, 0.268], ["O", 0.2772, 0.5631, 0.8226], ["Y", 0.0394, 0.2725, 0.6129], ["O", 0.8201, 0.0626, 0.9744], ["Mg", 0.8821, 0.4988, 0.9489], ["Y", 0.6746, 0.6284, 0.8727], ["Y", 0.8907, 0.8991, 0.5383], ["O", 0.3758, 0.9318, 0.1244], ["Mg", 0.2259, 0.7505, 0.8294], ["O", 0.841, 0.0508, 0.2402], ["Mg", 0.1512, 0.9378, 0.9633], ["Mg", 0.9535, 0.1179, 0.3568], ["O", 0.0899, 0.6928, 0.7315], ["O", 0.7187, 0.8056, 0.868], ["O", 0.2026, 0.3807, 0.6204], ["Y", 0.0628, 0.8768, 0.3135], ["O", 0.4829, 0.308, 0.8956], ["O", 0.9764, 0.5984, 0.0626], ["O", 0.313, 0.2269, 0.1803], ["O", 0.0209, 0.0022, 0.4496], ["Mg", 0.5166, 0.9445, 0.2248]]}, "run_times": ["r²SCAN and HSE06 on the channel's crystal in our DFT code (4 atoms): 11 s on 16 vCPUs (Intel Xeon).", "melt, quench and vibrations of the glass with PET-MAD, 6 runs (118 atoms): 2,287 to 2,419 s each on 4 vCPUs (AMD EPYC).", "r²SCAN relaxation of the glass in our DFT code, 6 runs (118 atoms): 241 to 611 s each on 16 vCPUs (Intel Xeon).", "levels of the glass in our DFT code, once with HSE06 and twice with dielectric-dependent PBE0, 6 runs (118 atoms): 428 to 730 s each on 16 vCPUs (Intel Xeon).", "melt and quench of the insulator on the channel with PET-MAD, 10 runs (299 atoms): 1,150 to 1,683 s each on 16 vCPUs (AMD EPYC).", "r²SCAN relaxation of the stack in our DFT code, 10 runs (389 atoms): 443 to 1,243 s each on 16 vCPUs (Intel Xeon)."]}